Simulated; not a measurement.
{"formula": "CuAl2Br8", "space_group": "C2/m", "property": "band gap", "method": {"name": "HSE06, without phonons or spin–orbit coupling", "program": "dft", "known_error": "In our tests on 44 magnetic insulators of 3d metals, HSE06 missed the measured gap, mostly an edge of absorption, by 0.7 eV on average, and was usually too wide."}, "notes": ["Whether the gap is direct is judged in the zone of the magnetic cell, which is twice as large as the crystal's primitive cell and folds its bands.", "The remaining notes are on the crystal's structure and ground state.", "r²SCAN+rVV10 can choose the wrong magnetic order, or give one to a crystal that really has none."], "caution": "The crystal's structure or ground state is in some doubt; see the notes after the results.", "structure": {"cell": {"a": 13.222, "b": 7.998, "c": 6.314, "beta": 92.77}, "sites": [["Cu", "2a", 0, 0, 0], ["Al", "4i", 0.1833, 0, 0.3764], ["Br", "4i", 0.1808, 0, 0.7369], ["Br", "4i", 0.3443, 0, 0.2721], ["Br", "8j", 0.0832, 0.2171, 0.2231]], "relaxed_in": "r²SCAN+rVV10", "starting_structure": "a calculated one from the Alexandria database"}, "values": {"band_gap_eV": 2.09, "gap_type": "indirect", "least_direct_gap_eV": 2.15, "sizes_of_the_largest_moments_within_atomic_spheres_μB": {"Cu": 0.57}}, "ground_state": {"method": "r²SCAN+rVV10", "program": "dft", "energy_above_hull_meV_per_atom": 13, "band_gap_eV": 0.93, "magnetic_order": "antiferromagnetic", "kind_of_order_is_decided_in_this_method": false}, "notes_on_the_results": {"notes": ["The remaining notes are on the crystal's structure and ground state.", "The crystal's relaxation moved far from the starting structure.", "The magnetic order is undecided, since the lowest states are too close to rank with confidence."]}, "run_times": {"this_property": ["HSE06 single point with band energies (22 atoms, 16 k-points, bands at 5 k-points, spin-polarised): 58 s on 32 vCPUs (Intel Xeon)."]}}